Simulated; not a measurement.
{"formula": "MgNi3F8", "space_group": "R-3m", "property": "magnetic ground state among collinear orders", "method": {"name": "r²SCAN+U+rVV10 (U = 2.4 eV on Ni)", "program": "dft", "known_error": "On oxides and halides with a U in our tests, it told rightly whether a magnet has a net moment or is an antiferromagnet in 158 of 184, missed measured ordered moments by 0.3 μB on average, and gave an order to 10 of 11 that really have none. Its competing phases and elements may have used one too. Put on one zero, their energies agreed within 0.13 meV per atom in nine of ten, but about one magnetic run in fifty ended in another state."}, "notes": ["The moments are spins alone, and a site's is that within a sphere whose radius is about 0.4 of its atom's shortest bond.", "A label such as F1 counts that element's sites, in the structure's order.", "In our tests on five chlorides and bromides, the gap in r²SCAN with a U was up to 1.5 eV too narrow. We have tested no fluoride, whose gap may be several eV too narrow."], "caution": "Some of these results are doubtful; see the notes after them.", "values": {"magnetic_order": "ferromagnetic", "kind_of_order_is_decided_in_this_method": false, "net_moment_μB_per_formula_unit": 6.0, "magnetisation_T": 0.52, "site_moments_μB": {"Ni": 1.75, "F1": 0.09, "F2": 0.06}, "list_of_orders": [{"order": "spins opposed in none of the Ni–Ni pairs at 3.08 Å, all at 4.46 Å and none at 5.33 Å", "energy_meV_per_magnetic_atom": -0.3}, {"order": "parallel spins", "energy_meV_per_magnetic_atom": 0}, {"order": "spins opposed in 1/3 of the Ni–Ni pairs at 3.08 Å, 1/3 at 4.46 Å and 2/3 at 5.33 Å", "energy_meV_per_magnetic_atom": 0.4}, {"order": "spins opposed in 2/3 of the Ni–Ni pairs at 3.08 Å, 1/3 at 4.46 Å and 1/3 at 5.33 Å", "energy_meV_per_magnetic_atom": 1.1}]}, "structure": {"cell": {"a": 6.156, "c": 12.263}, "sites": [["Mg", "3a", 0, 0, 0], ["Ni", "9e", 0.5, 0, 0], ["F", "6c", 0, 0, 0.2547], ["F", "18h", 0.1657, 0.8343, 0.0769]], "relaxed_in": "r²SCAN+U+rVV10 (U = 2.4 eV on Ni)", "starting_structure": "a calculated one from the Alexandria database"}, "ground_state": {"method": "r²SCAN+U+rVV10", "program": "dft", "energy_above_hull_meV_per_atom": 106}, "notes_on_the_results": {"notes": ["By their coarse meshes of k-points, the list's energies can be several meV off.", "The magnetic order is undecided, since the lowest states are too close to rank with confidence. One of them has opposed spins and no net moment, and the values are for another.", "No state is clearly lower than this one, of those found from eight collinear starts. The list's distances and energies, per Ni, are from rougher runs with fewer k-points, on the structure relaxed from parallel spins. With the full k-points, and relaxed only where that promised a gain, the best other state lies 0.3 meV per Ni lower. That is so slight that parallel spins are shown by convention. The gap depends on the order: in r²SCAN+U+rVV10 and on the same k-points, another state, with opposed spins and no net moment, has a gap that is 0.16 eV wider. The list leaves out further states, from +1.2 up."]}}